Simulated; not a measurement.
{"formula": "Sr3Al3Ge2SbO14", "space_group": "P321", "property": "orbital make-up of the electronic states", "method": {"name": "r²SCAN, with Löwdin's projections of the states", "program": "our DFT code", "known_error": "In our tests on 61 crystals, our DFT code and VASP agreed within 0.05 eV on a centre and 1 point on a share nine times in ten, but another choice of orbitals often changes a share by 10 to 60% of itself, and typically moves a centre by 0.1 eV, or by 0.3 for an early metal's d and 0.7 for a metal's p."}, "notes": ["Our DFT code projects the states on free atoms' orbitals, made orthogonal by Löwdin's method, and our own script averages over energy, so counts and shares are approximate.", "A shell's centre is the mean energy of the middle 80% of its filled states, over all its element's atoms, and its marks are the means around their 10% and 90% points. Its count includes its share of the bonds, so a formally empty shell has one too.", "What a shell has below the lowest energy that is counted, as in the 2s bands of N, O and F, is left out, so its count can be short.", "Energies are from the valence-band top, and states are counted down to −12 eV, or −17 for Ge 4s and Sb 5s. A shell may have gaps between its marks, so its centre is a mean and needn't be a level. Weight in a distant band can pull a mark far out, and the centre too.", "The shares of the highest filled and the lowest empty state are means over any states that are degenerate with them. Those within 0.3 eV can differ, since a flatter band nearby can outweigh that state.", "The empty d shell of Sr is projected on for the shares, and not for the counts.", "The d shell of Sr is wide enough to take in part of the neighbours' states, so its weight in the filled states can be too high.", "These states are calculated without spin–orbit coupling, which would split Sb 5p.", "The remaining notes are on the crystal's structure and ground state.", "The gap in r²SCAN is typically 20 to 30% too narrow, by our tests."], "caution": "Some of these results are doubtful; see the notes after them.", "structure": {"cell": {"a": 8.311, "c": 5.051}, "sites": [["Sr", "3e", 0.4259, 0, 0], ["Al", "3f", 0.7512, 0, 0.5], ["Ge", "2d", "1/3", "2/3", 0.4771], ["Sb", "1a", 0, 0, 0], ["O", "2d", "1/3", "2/3", 0.8167], ["O", "6g", 0.0969, 0.2194, 0.7633], ["O", "6g", 0.1586, 0.6998, 0.3339]], "relaxed_in": "r²SCAN", "starting_structure": "a calculated one from the Materials Cloud three-dimensional crystals database, as copied in the data set Massive Atomic Diversity"}, "values": {"filled_shells": {"Al 3p": {"electrons_per_atom": 0.7, "centre_eV": -3.15, "lower_mark_eV": -5.1, "upper_mark_eV": -1.5}, "Ge 4s": {"electrons_per_atom": 0.5, "centre_eV": -6.82, "lower_mark_eV": -7.9, "upper_mark_eV": -4.7}, "Ge 4p": {"electrons_per_atom": 1.0, "centre_eV": -3.76, "lower_mark_eV": -4.7, "upper_mark_eV": -2.0}, "Sb 5s": {"electrons_per_atom": 0.7, "centre_eV": -7.45, "lower_mark_eV": -7.7, "upper_mark_eV": -6.5}, "Sb 5p": {"electrons_per_atom": 1.1, "centre_eV": -4.18, "lower_mark_eV": -5.0, "upper_mark_eV": -2.5}, "O 2p": {"electrons_per_atom": 5.2, "centre_eV": -1.98, "lower_mark_eV": -4.8, "upper_mark_eV": -0.4}}, "shares_within_0.3_eV_of_the_valence_band_top_percent": {"O 2p": 96, "Sr 4d": 1, "Al 3p": 1, "the rest": 2}, "shares_within_0.3_eV_of_the_conduction_band_bottom_percent": {"O 2p": 15, "Sb 5s": 11, "Sr 4d": 5, "Ge 4s": 5, "the rest": 63}, "shares_of_the_highest_filled_state_percent": {"O 2p": 97, "Sr 4d": 1, "the rest": 1}, "shares_of_the_lowest_empty_state_percent": {"O 2p": 12, "Sb 5s": 10, "Ge 4s": 4, "Sr 4d": 4, "the rest": 69}}, "ground_state": {"method": "r²SCAN", "program": "our DFT code", "energy_above_hull_meV_per_atom": 0, "magnetic_order": "none"}, "notes_on_the_results": {"notes": ["The rest of the states lies in shells that aren't named, such as most elements' outer s, or in no orbital, as between the atoms. At the conduction-band bottom it is so large that the named shells are a poor description. Most metals' empty p shells aren't projected on, so their neighbours' counts and shares take in part of that weight."]}, "run_times": {"this_property": ["Our DFT code, r²SCAN single point with density of states, 2 runs (23 atoms, 80 k-points, 704-point k-mesh for the density of states): 29 to 32 s each on 16 vCPUs (AMD EPYC).", "Of these, the runs added for the analysis of the shells used 8.5 vCPU-minutes.", "Of these, the runs added for the analysis of the band edges used 7.7 vCPU-minutes."]}}